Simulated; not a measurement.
{"formula": "Ba5Ga2Bi5", "space_group": "C2/m", "property": "Bader charges", "method": {"name": "r²SCAN+rVV10, with Bader's analysis of the density", "program": "our DFT code", "known_error": "In our tests on over 100 crystals, our DFT code's and VASP's mean charges of an element differed by 0.01 e in the median, and by about 0.3 e at most, in perchlorates, where our DFT code's match a calculation with all the electrons."}, "notes": ["Sites are numbered by element in the order of the structure's list, and are given only where an element's atoms differ by 0.05 e or more.", "A Bader charge is not an oxidation state: in a salt it's usually smaller, and in an alloy it also counts how the atoms share the space.", "Our own script averages the atoms' charges, and gives any maximum of the density on a bond between two like atoms of a non-metal or metalloid to those atoms.", "Electrons between the atoms, as in an electride, count as an atom's unless the density has a maximum there.", "The values leave out spin–orbit coupling."], "values": {"mean_charges_e": {"Ba": 1.23, "Ga": -0.27, "Bi": -1.12}, "charges_of_unlike_sites_e": {"Ba1": 1.26, "Ba2": 1.19, "Ba3": 1.25, "Bi1": -0.95, "Bi2": -0.96, "Bi3": -1.36}, "mean_basin_volumes_Å3": {"Ba": 30.3, "Ga": 25.8, "Bi": 48.2}}, "structure": {"cell": {"a": 17.695, "b": 4.754, "c": 13.146, "beta": 126.54}, "sites": [["Ba", "2a", 0, 0, 0], ["Ba", "4i", 0.3139, 0, 0.423], ["Ba", "4i", 0.3709, 0, 0.1876], ["Ga", "4i", 0.3474, 0, 0.6973], ["Bi", "2c", 0, 0, 0.5], ["Bi", "4i", 0.0575, 0, 0.3046], ["Bi", "4i", 0.3093, 0, 0.8738]], "relaxed_in": "r²SCAN+rVV10", "starting_structure": "a calculated one from the Alexandria database"}, "ground_state": {"method": "r²SCAN+rVV10", "program": "our DFT code", "energy_above_hull_meV_per_atom": 71, "magnetic_order": "none"}, "run_times": {"this_property": ["Our DFT code, r²SCAN+rVV10 single point with Bader charges (12 atoms, 240 k-points): 33 s on 16 vCPUs (AMD EPYC)."]}}